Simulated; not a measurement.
{"formula": "CsNiHfS3", "space_group": "P-1", "property": "magnetic ground state among collinear orders", "method": {"name": "r²SCAN", "program": "dft", "known_error": "On insulators without a U in our tests, it told rightly whether a magnet has a net moment or is an antiferromagnet in 124 of 135, missed measured ordered moments by 0.4 μB on average, and gave an order to 9 of 22 that really have none. Its competing phases and elements may have used any of our builds. Put on one zero, their energies agreed within 0.13 meV per atom in nine of ten, but about one magnetic run in fifty ended in another state."}, "notes": ["The moments are spins alone, and a site's is that within a sphere whose radius is about 0.4 of its atom's shortest bond.", "The values with spin–orbit coupling rest on a further run, with no atom moved and the spins started along c. All the others leave it out.", "r²SCAN's large moments can open a gap in a chalcogenide or pnictide of Fe, Co or Ni that is really a metal, as FeSe is, though a real gap may also be over twice as wide."], "caution": "Some of these results are doubtful; see the notes after them.", "structure": {"cell": {"a": 3.727, "b": 9.114, "c": 9.594, "alpha": 63.87, "beta": 89.81, "gamma": 89.65}, "sites": [["Cs", "2i", 0.2431, 0.2706, 0.2556], ["Ni", "2i", 0.2199, 0.42, 0.5921], ["Hf", "2i", 0.2461, 0.8139, 0.1622], ["S", "2i", 0.2519, 0.3689, 0.8513], ["S", "2i", 0.2526, 0.9798, 0.8577], ["S", "2i", 0.2678, 0.7037, 0.4494]], "relaxed_in": "r²SCAN", "starting_structure": "a calculated one from the Alexandria database"}, "values": {"magnetic_order": "antiferromagnetic", "kind_of_order_is_decided_in_this_method": true, "net_moment_μB_per_formula_unit": 0.0, "site_moments_μB": {"Ni": [0.82, -0.82]}, "with_spin_orbit": {"sizes_of_spin_moments_μB": {"Ni": 0.81}}, "without_it_on_the_same_k_points": {"sizes_of_spin_moments_μB": {"Ni": 0.82}}, "list_of_orders": [{"order": "the ground state's order (spins opposed in half of the Ni–Ni pairs at 2.56 Å, half at 8.40 Å and half at 8.72 Å)", "energy_meV_per_magnetic_atom": -2.6}, {"order": "parallel spins", "energy_meV_per_magnetic_atom": 0}, {"order": "spins opposed in none of the Ni–Ni pairs at 2.56 Å, none at 8.40 Å and all at 8.72 Å", "energy_meV_per_magnetic_atom": 0.1}, {"order": "spins opposed in none of the Ni–Ni pairs at 2.56 Å, all at 8.40 Å and none at 8.72 Å", "energy_meV_per_magnetic_atom": 0.7}, {"order": "spins opposed in all of the Ni–Ni pairs at 2.56 Å, all at 8.40 Å and none at 8.72 Å (0.6 μB on Ni)", "energy_meV_per_magnetic_atom": 102}]}, "ground_state": {"method": "r²SCAN", "program": "dft", "energy_above_hull_meV_per_atom": 0}, "notes_on_the_results": {"notes": ["By their coarse meshes of k-points, the list's energies can be several meV off.", "The crystal's relaxation began in space group P2_1/m with 12 atoms in the primitive cell, and didn't keep that symmetry.", "Spins are parallel out to 2.38 Å, and opposed in all of the Ni–Ni pairs at 2.71 Å and in all at 3.73 Å. The spins form alternating (1 0 −2) layers, 2.8 Å apart.", "This is the lowest state found from 11 collinear starts. The list's distances and energies, per Ni, are from rougher runs with fewer k-points, on the structure to which parallel spins first relaxed. With the two compared states relaxed and with the full k-points, this state lies 28 meV per Ni below parallel spins. The list leaves out further states, from +0.8 up. In the list, the states at 0, +0.1, +0.7 and +102 are metals.", "This order ends lower than in the list, after a relaxation that shifts atoms by up to 0.11 Å.", "Parallel spins gain 15.9 meV per Ni by a distortion that changes the crystal's symmetry, to which an opposed order led, and the comparison allows for that."]}}